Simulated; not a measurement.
{"formula": "FrTbTe2", "space_group": "R-3m", "property": "relaxed structure and formation energy", "method": {"name": "r²SCAN+rVV10", "program": "our DFT code", "known_error": "On compounds with a large volume per atom in our tests, it missed measured formation enthalpies by 0.06 eV per atom and volumes by 1.7% on average."}, "notes": ["DFT took every step of the relaxation. No distortion of lower symmetry was looked for, except any that an order of spins or orbitals brings, so the crystal may be unstable against one.", "The values with spin–orbit coupling rest on a further run, with no atom moved. All the others leave it out. In our tests on six compounds, our DFT code and VASP differed by 0.01 eV per atom on average in the coupling's effect on the formation energy.", "The hull is built from a list of measured and predicted phases of these elements, in the same method. Most of those were relaxed by a learned potential and then loosely by DFT, which in a few left the potential's cell as it was.", "Nearly all the compounds of Fr from which the hull is built are copies of like elements' compounds, so a missing competing phase is likelier than usual.", "Tb is calculated as trivalent, with its 4f electrons held in the core, so their moment and levels are left out. Its PAW file is pslibrary's, regenerated with an added f projector that was set by agreement with VASP.", "Holding 4f in the core leaves false steps in formation energy from one lanthanide to the next. The energy above the hull mostly cancels these steps. A frozen 4f shell overstates the lanthanides' contraction. In our r²SCAN tests against measured cells, insulators' volumes were typically 2% too large with Pr or Nd and 1 to 2% too small with Dy to Tm, against 0.5% too large with Y, La or Lu.", "Francium has no stable isotope, so this crystal is radioactive.", "The gap in r²SCAN+rVV10 is typically 20 to 30% too narrow, by our tests.", "With spin–orbit coupling a gap in r²SCAN+rVV10 is usually too narrow, so it needn't be nearer the real one than the gap without.", "Its values with spin–orbit coupling are our DFT code's without it, plus the changes that VASP finds in r²SCAN, since our DFT code can't add it with our PAW files that hold 4f electrons in the core."], "caution": "Some of these results are doubtful; see the notes after them.", "values": {"formation_energy_eV_per_atom": -1.629, "energy_above_hull_meV_per_atom": 0, "band_gap_eV": 1.49, "gap_is_direct": false, "least_direct_gap_eV": 1.99, "density_g_per_cm3": 6.64, "volume_Å3_per_atom": 39.83, "magnetic_order_without_4f_moments": "none", "formation_energy_with_spin_orbit_eV_per_atom": -1.616, "band_gap_with_spin_orbit_eV": 1.18, "least_direct_gap_with_spin_orbit_eV": 1.67, "dimensions_of_bonding": 3, "is_polar": false, "nearest_neighbours_Å": {"Tb–Te": 3.11, "Fr–Te": 3.84}, "neighbours": {"Fr": "6 Te at 3.84 Å", "Tb": "6 Te at 3.11 Å [TbTe₆ octahedron, angles 87 to 93°]", "Te": "3 Tb at 3.11 Å and 3 Fr at 3.84 Å"}, "lowest_mixture_of_other_formulas": [{"formula": "Fr3Tb7Te12", "space_group": "Pnnm", "share_of_atoms": 0.786, "formation_energy_eV_per_atom": -1.668, "structure_is_by_analogy": true}, {"formula": "Fr2Te", "space_group": "Pnma", "share_of_atoms": 0.214, "formation_energy_eV_per_atom": -1.177, "structure_is_by_analogy": true}], "energy_above_that_mixture_meV_per_atom": -66}, "structure": {"cell": {"a": 4.513, "c": 27.098}, "sites": [["Fr", "3a", 0, 0, 0], ["Tb", "3b", 0, 0, 0.5], ["Te", "6c", 0, 0, 0.2293]], "relaxed_in": "r²SCAN+rVV10", "before_relaxation": {"source": "a guess, made by putting other elements into another crystal's structure, with its cell estimated from like compounds, by learned potentials and a fit to DFT's volumes", "space_group": "R-3m", "cell": {"a": 4.598, "c": 26.759}, "sites": [["Fr", "3a", 0, 0, 0], ["Tb", "3b", 0, 0, 0.5], ["Te", "6c", 0, 0, 0.2301]]}}, "notes_on_the_results": {"notes": ["Through its 6 Te, Tb shares edges with 6 Tb. That count leaves out Fr.", "The formation energy is relative to bcc Fr (a calculated form, as the solid has never been made), hcp Tb (taken without spin, though weak 5d moments would lower that metal by about 20 meV per atom in r²SCAN with 4f frozen) and trigonal Te.", "Another structure of this formula, one built by analogy with a form of CsTbS₂, in space group P6_3/mmc, lies 2 meV per atom below the crystal, which counts as a tie, and has nearly the same volume.", "The relaxed crystal is itself among the listed phases, one built by analogy with a form of CsNdTe₂.", "No moments survive from a start with parallel spins.", "The band gap is indirect, from Γ to the zone-boundary point k = (0, 0.5, 1). The least direct gap lies at Γ. Here k is in the reciprocal axes of the conventional cell.", "In VASP's r²SCAN, the gap with spin–orbit coupling is 1.24 eV, against 1.55 eV without it. Its band edges weren't searched for again with spin–orbit coupling, so its gap with that may be too wide."]}, "run_times": {"relaxation_and_ground_state": ["Our DFT code, r²SCAN+rVV10 single point (4 atoms, 50 k-points, spin-polarised): 33 s on 4 vCPUs (Intel Xeon).", "Our DFT code, r²SCAN+rVV10 relaxation, 2 runs (4 atoms): 74 s (256 k-points, 5 steps) and 95 s (50 k-points, 8 steps) on 4 vCPUs (Intel Xeon).", "Our DFT code, r²SCAN+rVV10 single point with band energies, 2 runs (4 atoms, 50 k-points): 18 s (bands at 13 k-points) and 27 s (bands at 48 k-points) on 4 vCPUs (Intel Xeon)."]}}